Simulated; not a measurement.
{"formula": "CaSiO3", "space_group": "P-1", "property": "point defect", "of": {"defect": "P on Si's site", "site": ["Si", "2i", 0.2704, 0.7737, 0.9844]}, "method": {"name": "HSE06 supercell at one k-point, with the atoms relaxed from where r²SCAN left them after a search in PBEsol, and corrected for its size, with r²SCAN's changes of energy in a larger supercell of 180 atoms", "program": "VASP 6.6.1, with our DFT code for the band gap and the permittivities, and pydefect 0.10.1 for the correction", "known_error": "Twenty donors' levels were 0.13 eV from measured ones on average, but the eight deeper than 0.1 eV were 0.3 off and the worst 1.2; those tests had no larger supercell and no relaxation in the hybrid."}, "notes": ["Only the nearest neighbours are listed, so longer bonds may be left out. An element's sites are numbered in the order in which the structure lists them.", "The remaining notes are on the crystal's structure and ground state.", "A real form can lie above another if it is made at high pressure or temperature. DFT can also misrank two forms, as r²SCAN puts rutile above anatase, and hcp Co above bcc.", "The gap in r²SCAN is typically 20 to 30% too narrow, by our tests."], "caution": "Some of these results are doubtful; see the notes after them.", "structure": {"cell": {"a": 6.654, "b": 6.696, "c": 9.274, "alpha": 69.76, "beta": 83.46, "gamma": 75.98}, "sites": [["Ca", "2i", 0.074, 0.4217, 0.3353], ["Ca", "2i", 0.2378, 0.2553, 0.0006], ["Ca", "2i", 0.4098, 0.768, 0.3525], ["Si", "2i", 0.0432, 0.0218, 0.6986], ["Si", "2i", 0.2704, 0.7737, 0.9844], ["Si", "2i", 0.3929, 0.6609, 0.7063], ["O", "2i", 0.0428, 0.7306, 0.4037], ["O", "2i", 0.1282, 0.6002, 0.0602], ["O", "2i", 0.1367, 0.0044, 0.8627], ["O", "2i", 0.1394, 0.1107, 0.2641], ["O", "2i", 0.2454, 0.9011, 0.6133], ["O", "2i", 0.2677, 0.471, 0.7432], ["O", "2i", 0.3858, 0.8434, 0.0947], ["O", "2i", 0.4124, 0.3836, 0.4058], ["O", "2i", 0.4537, 0.6899, 0.8648]], "relaxed_in": "r²SCAN", "starting_structure": "a measured one from the Crystallography Open Database"}, "values": {"host_band_gap_eV": 6.6, "stable_charges": null, "transition_levels": [{"charges": "+1/-1", "above_valence_band_eV": null, "below_conduction_band_eV": null}]}, "ground_state": {"method": "r²SCAN", "program": "our DFT code", "energy_above_hull_meV_per_atom": 14, "magnetic_order": "none"}, "notes_on_the_results": {"notes": ["Charges from +1 to −1 were calculated, in a supercell of 90 atoms whose images lie 10.5 Å apart. There, at one mean-value k-point, away from Γ, VASP relaxed 42 defect structures with PBEsol, and then, with r²SCAN, the best at each charge that the defect held. A relaxation stops, often at its first step in the second functional, once it is predicted to gain under 4 meV more in the first or 8 meV in the second, and that gain is counted. One that runs out of steps may have up to 50 meV left. The size correction (after Kumagai and Oba) uses a static permittivity of 7.9 to 9.8 by axis. Each of three sites of Si had its own search through the charges. The numbers here are for the site Si2, on which the defect costs least in r²SCAN, to within 0.05 eV, at a charge of −1.", "VASP then relaxed the perfect cell and four of the defect's structures in HSE06, on the same lattice. The perfect cell's atoms moved by up to 0.02 Å, which gained 0.03 eV, and the defect's structures were given the same moves beforehand. The valence-band top is the perfect cell's highest level, moved by r²SCAN's step from its k-point to the true top. The gap of 6.60 eV is HSE06's by our DFT code on r²SCAN's structure, plus the 0.01 eV by which relaxing widened it at the cell's k-point.", "With r²SCAN, VASP also relaxed the states that are stable or nearly so in a larger supercell, of 180 atoms whose images lie 13.3 Å apart, and corrected them likewise. That changed their energies by +0.01 eV at +1, −0.01 eV at 0 and 0.00 eV at −1. HSE06 wasn't run in that cell, and its energies at those charges are given the same changes.", "As the Fermi level rises through the gap, the defect's charge seems to go from +1 to −1. (+1/−1) isn't settled: at a charge of 0, the study in r²SCAN, with self-interaction taken out, traps its electron, and the hybrid binds it less than that study does, and by under 0.6 eV if at all, starting from a structure from that study. Whatever that state's energy, the charges +1 and −1 cross 5.09 eV above the valence-band top and 1.51 eV below the conduction-band bottom, so the donor level is at least that deep. The charge of −1 may not be stable at all, since the state at a charge of 0 may lie lower.", "Counting from the valence-band top, the study from r²SCAN's energies, in HSE06's gap of 6.59 eV on r²SCAN's structure, has (+1/−1) at 5.00 eV.", "At a charge of +1, it has 4 O at 1.49 to 1.59 Å, where Si had 4 O at 1.59 to 1.68 Å. At a charge of −1, it has 3 O at 1.56 to 1.73 Å, where Si had 4 O at 1.59 to 1.68 Å (of which 1 O is now 2.73 Å away), and one O atom has moved 1.3 Å away from the defect's site.", "The defect's own relaxation in HSE06 gained 0.01 eV at +1 and 0.03 eV at −1.", "The levels on the other sites are only for information, and are from r²SCAN's energies in the first supercell, counted from HSE06's valence-band top. On Si3 it costs 0.07 eV more in mid-gap, and has (+1/−1) at 5.05 eV. On Si1 it costs 0.10 eV more in mid-gap, and has (+1/−1) at 5.07 eV.", "These further numbers aren't settled. A state at a charge of 0 isn't counted, since a carrier is bound less than in r²SCAN with its self-interaction taken out. If it is counted, then by HSE06's own states, at +1, 0 and −1, the metastable (+1/0) lies 0.38 eV below the conduction-band bottom.", "HSE06 often makes so wide a gap too narrow, by a few tenths of an eV or, in the widest, by over 2 eV, so levels may lie further from one edge or both than is given, and one just inside the true gap may be missed.", "The remaining notes are on the crystal's structure and ground state.", "The crystal lies 14 meV per atom above another structure of this formula, a measured one (COD 9005777) in space group P-1 too but with its atoms arranged differently."]}, "run_times": {"this_property": ["Our DFT code, r²SCAN single point (30 atoms, 32 k-points): 10 s on 16 vCPUs (AMD EPYC).", "Our DFT code, HSE06 single point with band energies (30 atoms, 18 k-points, bands at 6 k-points): 2.8 min on 16 vCPUs (AMD EPYC).", "Our DFT code, r²SCAN single point with band energies (30 atoms, 60 k-points, bands at 4 k-points): 13 s on 16 vCPUs (AMD EPYC).", "Our DFT code, r²SCAN DFPT Γ-point phonons, permittivity and Born charges with their ground state (30 atoms, 32 k-points, further k-points of its own for the field's response): 1.9 min on 16 vCPUs (AMD EPYC).", "pydefect, finite-size charge corrections, 58 runs: 2 to 4 s each on 4 vCPUs, summing to 2.6 min.", "Its runs, timed or not, include those on the perfect crystal, and the semilocal search for the defect's structures."]}}